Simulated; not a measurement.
{"formula": "SrNi3Ti4O12", "space_group": "Im-3", "property": "Bader charges", "method": {"name": "r²SCAN+U (U = 2.4 eV on Ni and 1.4 eV on Ti), with Bader's analysis of the density", "program": "our DFT code", "known_error": "In our tests on over 100 crystals, our DFT code's and VASP's mean charges of an element differed by 0.01 e in the median, and by about 0.3 e at most, in perchlorates, where our DFT code's match a calculation with all the electrons."}, "notes": ["A Bader charge is not an oxidation state: in a salt it's usually smaller, and in an alloy it also counts how the atoms share the space.", "Our own script averages the atoms' charges, and gives any maximum of the density on a bond between two like atoms of a non-metal or metalloid to those atoms.", "The remaining notes are on the crystal's structure and ground state.", "In our tests on oxides of divalent Mn or Ni, the gap in r²SCAN with a U was mostly too narrow, by up to 1.8 eV.", "r²SCAN+U can choose the wrong magnetic order, or give one to a crystal that really has none."], "caution": "The crystal's structure or ground state is in some doubt; see the notes after the results.", "structure": {"cell": {"a": 7.46}, "sites": [["Sr", "2a", 0, 0, 0], ["Ni", "6b", 0, 0.5, 0.5], ["Ti", "8c", 0.25, 0.25, 0.25], ["O", "24g", 0, 0.1855, 0.3038]], "relaxed_in": "r²SCAN+U (U = 2.4 eV on Ni and 1.4 eV on Ti)", "starting_structure": "a calculated one from the Open Quantum Materials Database"}, "values": {"mean_charges_e": {"Sr": 1.59, "Ni": 1.35, "Ti": 2.39, "O": -1.27}, "mean_basin_volumes_Å3": {"Sr": 13.9, "Ni": 9.7, "Ti": 6.7, "O": 11.5}}, "ground_state": {"method": "r²SCAN+U", "program": "our DFT code", "energy_above_hull_meV_per_atom": 70, "magnetic_order": "ferromagnetic", "kind_of_order_is_decided_in_this_method": false}, "notes_on_the_results": {"notes": ["The remaining notes are on the crystal's structure and ground state.", "The magnetic order is undecided, since the lowest states are too close to rank with confidence.", "The gap depends on the order: in r²SCAN+U and on the same k-points, another state, with opposed spins and no net moment, has a gap that is 0.14 eV wider."]}, "run_times": {"this_property": ["Our DFT code, r²SCAN+U single point with Bader charges (20 atoms, 6×6×6 k-mesh, spin-polarised): 46 s on 4 vCPUs (AMD EPYC)."]}}